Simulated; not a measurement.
{"formula": "Er2WO6", "space_group": "P2/c", "property": "effective masses", "method": {"name": "r²SCAN without spin–orbit coupling or phonons, as the bare bands' conductivity masses, averaged over each edge's carriers at 300 K", "program": "Our DFT code and BoltzTraP2 26.3.1"}, "notes": ["A carrier's mass is the harmonic mean over directions.", "The distance to the next band is the least at one k-point, among the states within 0.1 eV of the edge.", "Spin–orbit coupling on its heavy atoms can change the masses markedly.", "Real 4f levels, which are left out, can lie within the gap, and then take the place of a band edge.", "Coordinates of k are in the reciprocal axes of the conventional cell.", "The remaining notes are on the crystal's structure and ground state.", "Er is calculated as trivalent, with its 4f electrons held in the core, so their moment and levels are left out. Its PAW file is pslibrary's, regenerated with an added f projector that was set by agreement with VASP.", "The gap in r²SCAN is usually too narrow, but the 4f levels that are left out, above all Pr's and Tb's, can really lie inside a wide gap, and make the real one narrower still.", "The ground state's values with spin–orbit coupling are our DFT code's without it, plus the changes that VASP finds in r²SCAN, since our DFT code can't add it with our PAW files that hold 4f electrons in the core."], "caution": "Some of these results are doubtful; see the notes after them.", "structure": {"cell": {"a": 7.559, "b": 5.286, "c": 11.255, "beta": 104.71}, "sites": [["Er", "2e", 0, 0.182, 0.25], ["Er", "2f", 0.5, 0.2381, 0.25], ["Er", "4g", 0.2976, 0.3144, 0.9219], ["W", "4g", 0.221, 0.2456, 0.6132], ["O", "4g", 0.0115, 0.1419, 0.8875], ["O", "4g", 0.133, 0.3477, 0.4507], ["O", "4g", 0.2111, 0.4845, 0.2292], ["O", "4g", 0.2865, 0.036, 0.7728], ["O", "4g", 0.3507, 0.0264, 0.07], ["O", "4g", 0.438, 0.4623, 0.6035]], "relaxed_in": "r²SCAN", "starting_structure": "a calculated one from the Materials Project"}, "values": {"electron_mass_mₑ": 5.1, "electron_masses_by_direction_mₑ": {"at 14° from a": 3.2, "at 14° from the normal to the ab plane": 6.2, "along b": 8.7}, "electron_density_of_states_mass_mₑ": 8.2, "effective_density_of_conduction_states_at_300_K_per_cm3": 5.9e+20, "conduction_bottom_at": "near k = (0, 0.17, 0)", "distance_to_the_next_conduction_band_eV": 0.0, "hole_mass_mₑ": 5.1, "hole_masses_by_direction_mₑ": {"at 2° from [10−1]": 3.4, "at 25° from [101]": 6.5, "along b": 7.0}, "hole_density_of_states_mass_mₑ": 9.1, "effective_density_of_valence_states_at_300_K_per_cm3": 6.9e+20, "valence_top_at": "zone-boundary point k = (0.5, 0, 0)", "distance_to_the_next_valence_band_eV": 0.0}, "ground_state": {"method": "r²SCAN", "program": "our DFT code", "energy_above_hull_meV_per_atom": 0, "magnetic_order_without_4f_moments": "none"}, "notes_on_the_results": {"notes": ["HSE06 puts the valence top near k = (0, 0.13, 0), so the holes' masses may differ from these."], "on_the_method": {"known_error": "We have no test on bands as narrow as its electrons' and holes', whose masses depend strongly on the functional, and whose real carriers often hop as small polarons."}}, "run_times": {"this_property": ["Our DFT code, r²SCAN single point with band energies, 5 runs (36 atoms, 24 k-points): from 18 s (bands at 39 k-points) to 85 s (bands at 320 k-points) on 16 vCPUs (AMD EPYC), summing to 4.1 min.", "Our DFT code, r²SCAN single point with band energies (36 atoms, 24 k-points, bands at 1 k-point): 22 s on 4 vCPUs (AMD EPYC).", "BoltzTraP2, band interpolation and Boltzmann transport (36 atoms, 19 bands, 533 irreducible k-points): 9 s on 4 vCPUs (AMD EPYC).", "Together these used 68 vCPU-minutes."]}}